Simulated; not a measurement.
{"formula": "ZnGeAsP", "space_group": "I2_12_12_1", "property": "spin–orbit splittings at the band edges", "method": {"name": "r²SCAN with spin–orbit coupling", "program": "dft", "known_error": "In our tests on 11 semiconductors with no atom heavier than tellurium, r²SCAN's split-off energies were typically 5% under the measured ones (in Carrier and Wei, arXiv:cond-mat/0403409), while its gaps are usually too narrow, and its spin splittings have had only one test against measurement (Sakano et al., arXiv:1205.3005)."}, "notes": ["The bands, and so the gap, were made self-consistent with spin–orbit coupling, with no atom moved.", "Coordinates of k are in the reciprocal axes of the conventional cell.", "The remaining notes are on the crystal's structure and ground state.", "The gap in r²SCAN is typically 20 to 30% too narrow, by our tests."], "structure": {"cell": {"a": 5.535, "b": 5.574, "c": 10.973}, "sites": [["Zn", "4c", 0, 0.25, 0.1167], ["Ge", "4c", 0, 0.25, 0.6223], ["As", "4a", 0.7532, 0, 0.25], ["P", "4b", 0.25, 0.9919, 0]], "relaxed_in": "r²SCAN", "starting_structure": "a calculated one from the Materials Project"}, "values": {"r²SCAN_gap_without_the_coupling_eV": 1.19, "r²SCAN_gap_with_the_coupling_eV": 1.14, "valence_top_at": "near k = (0, 0.01, 0)", "conduction_bottom_at": "zone-boundary point k = (0.5, 0.5, 0)", "valence_split_off_energy_eV": 0.2, "valence_spin_splitting_meV": 2, "valence_spin_splitting_coefficient_α_eV_Å": 0.21, "conduction_spin_splitting_meV": 0, "conduction_spin_splitting_coefficient_α_eV_Å": 0.12}, "ground_state": {"method": "r²SCAN", "program": "dft", "energy_above_hull_meV_per_atom": 7, "magnetic_order": "none"}, "notes_on_the_results": {"notes": ["Without the coupling, the valence edge at Γ has three levels within 63 meV. With it, the second pair of levels there lies 31 meV lower than the first, and the third 217 meV lower. That fits one threefold level which the crystal field has split, with a split-off energy of 196 meV, though the levels' orbitals weren't examined.", "Without the coupling, the conduction edge isn't a threefold level that lies clear of the other bands, so it gets no split-off energy.", "Spins at the valence edge: the band's two branches lie 2.5 meV apart. The edge lies 0.006 Å⁻¹ from Γ, where time reversal makes them meet, and under 1 meV higher than the band there. Near Γ they part by 2αk, with a linear coefficient α of 0.21 eV Å along [0 1 0], 0.07 along [1 0 0], and next to nothing at right angles to both. The spins keep mostly to one axis, along [0 1 0]. Their component along it makes up 94% of their squared length, with each direction of k weighted by its splitting squared. But the spin–orbit field that splits the branches keeps less to one axis than the spins do, since they follow it more fully along some axes than along others. The field's share, which is the largest α² over the sum of α² along α's three principal axes, is 88%, and counts as the overall share.", "Spins at the conduction edge: the band's two branches lie within 1 meV of each other. Near the zone-boundary point k = (0.5, 0.5, 0) they part by 2αk, with a linear coefficient α of 0.12 eV Å roughly along [1 1 0] and next to nothing across it. The spins mix Rashba's pattern with a radial one. Their component along any one axis makes up at most 88% of their squared length, with each direction of k weighted by its splitting squared."]}, "run_times": {"this_property": ["r²SCAN+SOC single point with band energies (8 atoms, 72 k-points, with a search for the band edges): 2.6 min on 16 vCPUs (Intel Xeon)."]}}